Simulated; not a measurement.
{"material": "amorphous Si₇₄Al₂₆ oxide", "family": "silicate glasses and oxynitrides", "design": {"base": "Si", "second": "Al", "second_percent": 26, "third": null, "third_percent": 0, "fourth": null, "fourth_percent": 0, "nitrogen": 0}, "nominal_atomic_percent": {"Al": 9.06, "O": 65.16, "Si": 25.78}, "method": "One cell of this glass, which learned potentials quenched from the melt and DFT then relaxed. One cell's values scatter about the glass's. Springs kept the hot anions from pairing. So fast a quench leaves more disorder than a real glass has, and the composition may really crystallise or unmix. VASP then calculated the cells in r²SCAN+rVV10 at one k-point, without spin. A cell counts as relaxed if no force is over 0.15 eV/Å. A learned potential proposes how the ions follow a strain or a field, and directions in which it slides are pinned. That can leave one cell's modulus a fifth too high. The moduli are Voigt's averages, an upper bound. Neighbours are counted within 1.32 times the cation's usual distance to its three nearest anions, and their means are over the cations. The mean bond length averages each kind of bond's median. The formation energy is from the elements' crystals and molecules, whose runs had their own cutoff and k-meshes, with no correction. The electrons' responses are plain r²SCAN's. The spectrum is of independent electrons on a finer mesh, with the empty bands raised by HSE06's shift. Tauc's line is fitted where α is 30,000 to 200,000 per cm, and no gap is given where it ends well below the cells' lowest transitions. The index is at 633 nm, from ε∞ in a finite field, with that spectrum's dispersion.", "check_against_measurements": {"summary": "Against measurements on dense films and bulk glasses of oxides and oxynitrides, this method's mean error, and its root-mean-square error in a change, were: density 1% low and 5% (45 cases); Young's modulus 18% low and 21% (29 cases); index 1% high and 3% (34 cases); dielectric constant κ 3% low and 37% (76 cases); Tauc gap 13% low and 23% (31 cases, and 1 with no value). Over amorphous materials of all sorts, they were 1% high and 2% for 50 bond lengths, and 1% high and 13% for 53 coordination numbers. No formation energy or thermal conductivity was compared.", "properties": {"density": {"bar": "met", "least_change_taken_as_resolved": "12%"}, "Young's modulus": {"bar": "missed, with an error in a change of 21% (23% among films), against a bar of 11% and 64% for predicting no change", "least_change_taken_as_resolved": "26%"}, "refractive index": {"bar": "missed, with an error in a change of 4.1% among films, against a bar of 3.5% and 19% for predicting no change", "least_change_taken_as_resolved": "7%"}, "dielectric constant κ": {"bar": "missed, with an error in a change of 37% (45% among films), against a bar of 15% and 90% for predicting no change", "least_change_taken_as_resolved": "57%"}, "Tauc gap": {"bar": "missed, with an error in a change of 23%, against a bar of 9% and 39% for predicting no change", "least_change_taken_as_resolved": "26%"}, "mean bond length": {"bar": "missed, with an error in a change of 2.7% among films, against a bar of 2% and 22% for predicting no change", "least_change_taken_as_resolved": "4%"}, "mean coordination number": {"bar": "missed, with an error in a change of 13% (15% among films), against a bar of 10% and 69% for predicting no change", "least_change_taken_as_resolved": "17%"}}}, "atoms_in_the_cell": {"Al": 8, "O": 64, "Si": 26}, "density_g_per_cm3": 2.181, "youngs_modulus_gpa": 69.052, "mean_coordination": 4.0, "mean_bond_length_angstrom": 1.645, "formation_energy_ev_per_atom": -2.972, "static_dielectric_constant": 4.099, "refractive_index": 1.463, "tauc_gap_ev": 6.546, "bulk_modulus_gpa": 40.057, "shear_modulus_gpa": 28.471, "electronic_dielectric_constant": 2.117, "hse06_gap_between_levels_at_gamma_ev": 5.6, "failures": [], "structure_from_the_learned_potential": {"cubic_cell_side_angstrom": 11.476, "positions_angstrom": {"Al": [[10.397, 9.975, 0.73], [8.124, 0.774, 6.03], [5.062, 8.665, 4.53], [10.467, 6.173, 8.861], [5.631, 2.969, 6.3], [10.907, 7.746, 6.709], [4.636, 10.44, 7.419], [5.289, 1.656, 0.616]], "O": [[7.586, 0.06, 7.504], [8.629, 9.319, 8.696], [3.996, 0.502, 0.786], [7.219, 5.937, 6.151], [1.78, 6.079, 11.294], [5.111, 7.536, 5.84], [8.829, 6.121, 8.294], [4.109, 6.657, 10.39], [3.967, 8.193, 3.299], [3.604, 3.874, 3.969], [2.781, 1.775, 2.733], [9.222, 2.499, 8.657], [10.753, 5.215, 10.201], [11.395, 9.361, 1.997], [10.958, 9.35, 6.14], [3.249, 9.547, 7.839], [2.893, 2.098, 9.408], [9.237, 9.813, 4.162], [9.741, 0.319, 5.718], [4.952, 4.837, 5.853], [7.105, 11.414, 4.713], [6.816, 0.937, 0.839], [7.478, 2.432, 6.362], [4.64, 2.975, 7.685], [4.322, 9.495, 10.215], [8.687, 0.699, 10.495], [1.859, 6.633, 2.321], [5.443, 6.278, 8.114], [11.014, 10.431, 8.963], [6.828, 10.315, 10.763], [2.067, 8.114, 9.694], [2.849, 6.356, 4.694], [9.682, 6.855, 5.875], [6.384, 7.768, 10.121], [5.205, 1.641, 5.273], [8.795, 10.589, 1.112], [1.5, 8.6, 3.963], [0.207, 5.975, 7.395], [1.159, 3.425, 10.757], [1.999, 10.728, 9.9], [9.168, 4.278, 6.625], [0.94, 3.522, 8.159], [2.65, 4.26, 1.602], [4.906, 2.969, 1.702], [6.999, 3.807, 8.329], [0.421, 1.29, 9.352], [0.215, 10.88, 4.139], [4.684, 0.453, 8.289], [4.891, 10.377, 5.616], [6.066, 5.081, 10.385], [0.107, 4.769, 1.215], [7.686, 9.282, 6.205], [10.765, 7.9, 8.512], [2.41, 5.653, 8.722], [2.325, 4.528, 6.302], [7.761, 3.159, 10.749], [10.088, 8.808, 10.894], [10.197, 2.852, 11.23], [4.662, 11.438, 3.269], [5.368, 2.415, 10.144], [6.074, 9.604, 8.284], [6.605, 9.004, 3.819], [2.252, 10.665, 2.455], [11.387, 11.232, 11.474]], "Si": [[3.506, 3.207, 2.463], [9.036, 2.246, 10.3], [5.539, 6.449, 9.723], [10.111, 9.167, 9.359], [5.399, 0.191, 4.656], [1.473, 4.939, 7.614], [0.954, 9.885, 3.074], [2.557, 6.615, 10.022], [6.524, 3.644, 9.891], [5.898, 9.308, 9.982], [2.556, 7.461, 3.517], [1.359, 2.575, 9.413], [11.236, 4.098, 11.243], [7.61, 9.96, 7.674], [7.793, 11.352, 0.152], [3.368, 4.917, 5.146], [0.469, 11.281, 9.999], [2.881, 9.491, 9.407], [8.339, 3.269, 7.56], [4.354, 1.906, 8.827], [7.725, 9.751, 4.631], [5.695, 6.246, 6.53], [8.741, 5.876, 6.702], [10.458, 10.474, 5.09], [1.604, 5.434, 1.284], [3.367, 0.324, 2.253]]}}, "structure_relaxed_by_dft": {"cubic_cell_side_angstrom": 11.446, "positions_angstrom": {"Al": [[10.362, 9.934, 0.744], [8.1, 0.787, 6.007], [5.054, 8.654, 4.519], [10.425, 6.159, 8.839], [5.624, 2.978, 6.265], [10.903, 7.718, 6.686], [4.62, 10.402, 7.389], [5.271, 1.652, 0.585]], "O": [[7.533, 0.069, 7.47], [8.601, 9.31, 8.68], [3.984, 0.491, 0.756], [7.198, 5.914, 6.118], [1.766, 6.067, 11.271], [5.099, 7.538, 5.836], [8.79, 6.114, 8.266], [4.093, 6.637, 10.358], [3.954, 8.188, 3.292], [3.612, 3.857, 3.956], [2.775, 1.76, 2.714], [9.21, 2.484, 8.632], [10.707, 5.189, 10.17], [11.365, 9.315, 2.005], [10.952, 9.331, 6.133], [3.228, 9.514, 7.807], [2.887, 2.111, 9.374], [9.231, 9.789, 4.151], [9.719, 0.324, 5.72], [4.937, 4.831, 5.843], [7.093, 11.382, 4.693], [6.796, 0.938, 0.841], [7.464, 2.441, 6.335], [4.649, 2.973, 7.662], [4.303, 9.464, 10.186], [8.672, 0.675, 10.466], [1.845, 6.626, 2.329], [5.438, 6.259, 8.098], [10.987, 10.406, 8.943], [6.804, 10.292, 10.734], [2.042, 8.095, 9.669], [2.846, 6.342, 4.693], [9.662, 6.854, 5.85], [6.379, 7.742, 10.111], [5.196, 1.648, 5.245], [8.764, 10.548, 1.131], [1.492, 8.584, 3.985], [0.204, 5.973, 7.368], [1.162, 3.427, 10.736], [1.998, 10.713, 9.879], [9.162, 4.275, 6.609], [0.911, 3.514, 8.138], [2.621, 4.248, 1.609], [4.885, 2.96, 1.671], [6.992, 3.804, 8.312], [0.41, 1.294, 9.347], [0.224, 10.871, 4.128], [4.668, 0.439, 8.265], [4.886, 10.348, 5.59], [6.05, 5.057, 10.375], [0.085, 4.767, 1.224], [7.667, 9.253, 6.187], [10.73, 7.879, 8.488], [2.395, 5.629, 8.701], [2.32, 4.503, 6.285], [7.754, 3.139, 10.722], [10.059, 8.781, 10.871], [10.178, 2.825, 11.215], [4.664, 11.401, 3.239], [5.361, 2.394, 10.119], [6.049, 9.565, 8.26], [6.596, 8.97, 3.799], [2.25, 10.622, 2.439], [11.348, 11.192, 0.013]], "Si": [[3.496, 3.198, 2.45], [9.026, 2.222, 10.271], [5.529, 6.426, 9.707], [10.082, 9.143, 9.335], [5.39, 0.197, 4.632], [1.459, 4.923, 7.586], [0.953, 9.859, 3.074], [2.54, 6.598, 9.995], [6.515, 3.627, 9.87], [5.88, 9.276, 9.959], [2.548, 7.451, 3.523], [1.353, 2.576, 9.388], [11.2, 4.085, 11.224], [7.58, 9.937, 7.653], [7.77, 11.315, 0.161], [3.362, 4.898, 5.132], [0.465, 11.253, 9.985], [2.863, 9.468, 9.379], [8.329, 3.266, 7.538], [4.346, 1.898, 8.794], [7.715, 9.718, 4.611], [5.681, 6.238, 6.512], [8.718, 5.869, 6.669], [10.443, 10.456, 5.09], [1.584, 5.43, 1.293], [3.364, 0.31, 2.228]]}}, "run_times": ["melt and quench on the learned potential PET-MAD-S 1.6 (with VASP's single points, to correct its pressure) (103 atoms): 8,175 s on 4 vCPUs (AMD EPYC).", "r²SCAN+rVV10 relaxation in VASP, 6 runs (98 to 103 atoms): 232 to 566 s each on 16 vCPUs (AMD EPYC, Intel Xeon).", "r²SCAN response to a field in VASP, 4 runs (98 to 103 atoms): 997 to 1,367 s each on 16 vCPUs (AMD EPYC, Intel Xeon).", "r²SCAN+rVV10 force constants in VASP, 4 runs (98 to 103 atoms): 367 to 574 s each on 16 vCPUs (AMD EPYC, Intel Xeon).", "r²SCAN+rVV10 elastic constants in VASP, 6 runs (98 to 103 atoms): 720 to 1,026 s each on 16 vCPUs (AMD EPYC, Intel Xeon).", "HSE06 levels in VASP, 4 runs (98 to 103 atoms): 103 to 165 s each on 16 vCPUs (AMD EPYC, Intel Xeon).", "r²SCAN optical spectrum in VASP, 4 runs (98 to 103 atoms): 355 to 696 s each on 16 vCPUs (AMD EPYC, Intel Xeon).", "melt and quench on the learned potential PET-MAD-S 1.6, 5 runs (98 to 103 atoms): 3,078 to 7,748 s each on 4 vCPUs (AMD EPYC, Intel Xeon).", "r²SCAN response to a field in VASP (again, by damped steps, as the Born charges had missed their sum rule), 3 runs (98 to 103 atoms): 985 to 2,773 s each on 16 vCPUs (AMD EPYC, Intel Xeon)."]}